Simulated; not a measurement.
{"material": "amorphous SiTiO₄ on 3C-SiC", "family": "amorphous insulators on silicon, germanium and other cubic channels", "design": {"channel": "3C-SiC", "host": "Si", "guest": "Ti", "share": 0.5, "nitrogen": 0}, "what": "one periodic stack of amorphous SiTiO₄ and 3C-SiC(001), with two interfaces", "formula": "Ti15C60O80Si85", "method": "A stack is periodic, with two abrupt interfaces on 3C-SiC(001), and has no native oxide, interlayer, hydrogen or fixed charge. Both of the channel's faces end in Si. The insulator has just enough extra anions to take the electrons of the faces' cut bonds. The insulator was melted and quenched between the faces by the learned potential PET-MAD, with every mass set to 25 u, under restraints that keep the channel whole, its back bonds free of anions, the anions apart and the film unpolarised. Then r²SCAN relaxed it for up to about eight steps at one k-point, with the channel's inner planes held, and lined up the two sides by the potentials at their atoms. The insulator's edges are medians over 6 cells of the glass alone, which PET-MAD quenched and r²SCAN relaxed. They are from PBE0 with 1/ε∞ of exact exchange, in one snapshot of PET-MAD's zero-point and 300 K vibrations. The channel's edges are HSE06's at r²SCAN's lattice, with the valence edge raised as spin–orbit coupling raises r²SCAN's. The code is our DFT code, but for the channel's lattice and spin–orbit shift and the glass's ε∞, which are VASP's.", "check_against_measurements": {"summary": "This method failed its check, against internal photoemission from one group on 12 channels and photoemission from seven groups on silicon. Between channels, a change in the insulator's conduction edge over the channel's valence edge was 0.68 eV off (root mean square), where 0.5 was allowed and predicting no change gives 0.70. A change of insulator was 0.69 eV off for electrons, against 0.64, and 0.87 for holes, against 0.92. Without silica, both were about twice as far off as predicting no change. Against internal photoemission, the conduction edges of insulators other than silica lay 0.5 eV too low on silicon, on average, and 0.5 eV too high on germanium. Barriers for holes were 0.7 eV too high on average, and Al₂O₃'s and HfO₂'s on silicon 0.9 to 2.3 eV too high. Nine of the alloy channels weren't compared, SiGe among them. The channel's gap, which the barrier for electrons subtracts, is unchecked, as are the density, the permittivity and the bonds.", "properties": {}}, "caveats": ["The potential feels no long-range field, and it sets where the ions near the interface end up, and so the interface's dipole. Melting eight pairs again in r²SCAN moved their mean barriers by up to 0.7 eV, and the standard errors leave that out.", "A stack has a gap if r²SCAN gives it over 0.3 eV at its one k-point. The others are averaged in, and the mean is unsound if they are the majority.", "By our own rule, a cell is partly crystallised if its cations' strongest Bragg peak is over half a perfect crystal's. Glassy ones have 0.15 to 0.4 of it, and some lie between.", "The hybrid's gaps of these glasses can miss those of real films by about 2 eV either way. Silica's is 9.9 eV against a measured 8.9 (Afanas'ev and Stesmans, 2000)."], "against_photoemission": "This very pair wasn't compared. In the check's SiO₂ on 3C-SiC, the insulator's conduction edge over the channel's valence edge is within 0.1 eV of one group's measured value, and the barrier for holes is 1.09 eV above what follows from that group's gap of the insulator. This design may miss by another amount.", "this_stack": {"electron_barrier_ev": 1.365, "hole_barrier_ev": 2.994, "r2scan_gap_at_one_k_point_ev": 1.679}, "mean_of_all_stacks": {"electron_barrier_ev": 1.891, "hole_barrier_ev": 2.466, "percent_with_a_gap": 100.0}, "partly_crystallised": false, "strongest_bragg_peak_of_the_cations": 0.38, "mean_atom_of_the_channel_faces": {"bonds_to_insulator_anions": 2.0, "bonds_to_insulator_cations": 0.0, "bonds_along_the_face": 0.0, "share_with_under_four_bonds": 0.0}, "largest_force_left_ev_angstrom": 0.095, "quench_ps": 13.8, "structure_from_learned_potential": {"lattice_angstrom": [[8.708, 4.354, 0.0], [-4.354, 8.708, 0.0], [0.0, 0.0, 31.734]], "sites_fractional": [["Si", 0.9979, 0.9993, 0.4105], ["Si", 0.2929, 0.0973, 0.4095], ["Si", 0.2215, 0.4072, 0.4189], ["Si", 0.5023, 0.5006, 0.4078], ["Si", 0.4185, 0.8044, 0.4087], ["Si", 0.7056, 0.9015, 0.4093], ["Si", 0.5773, 0.1932, 0.4082], ["Si", 0.8608, 0.2764, 0.4134], ["Si", 0.7846, 0.5839, 0.4143], ["Si", 0.1294, 0.7273, 0.4163], ["C", 0.2437, 0.2553, 0.3796], ["C", 0.3521, 0.951, 0.3759], ["C", 0.4553, 0.6517, 0.3752], ["C", 0.5432, 0.3476, 0.3749], ["C", 0.6464, 0.0476, 0.3756], ["C", 0.7564, 0.7439, 0.3789], ["C", 0.8448, 0.44, 0.3799], ["C", 0.9417, 0.1471, 0.3769], ["C", 0.0547, 0.8516, 0.3771], ["C", 0.149, 0.5545, 0.3844], ["Si", 0.0948, 0.2027, 0.3443], ["Si", 0.2014, 0.9007, 0.3423], ["Si", 0.2992, 0.6011, 0.344], ["Si", 0.3935, 0.2999, 0.3425], ["Si", 0.4991, 0.9995, 0.3416], ["Si", 0.6049, 0.6999, 0.3424], ["Si", 0.6974, 0.397, 0.3425], ["Si", 0.7968, 0.0983, 0.342], ["Si", 0.904, 0.7971, 0.3438], ["Si", 0.9994, 0.4987, 0.3466], ["C", 0.15, 0.05, 0.3087], ["C", 0.45, 0.15, 0.3087], ["C", 0.35, 0.45, 0.3087], ["C", 0.65, 0.55, 0.3087], ["C", 0.55, 0.85, 0.3087], ["C", 0.85, 0.95, 0.3087], ["C", 0.75, 0.25, 0.3087], ["C", 0.05, 0.35, 0.3087], ["C", 0.95, 0.65, 0.3087], ["C", 0.25, 0.75, 0.3087], ["Si", 0.0, 0.0, 0.2744], ["Si", 0.3, 0.1, 0.2744], ["Si", 0.2, 0.4, 0.2744], ["Si", 0.5, 0.5, 0.2744], ["Si", 0.4, 0.8, 0.2744], ["Si", 0.7, 0.9, 0.2744], ["Si", 0.6, 0.2, 0.2744], ["Si", 0.9, 0.3, 0.2744], ["Si", 0.8, 0.6, 0.2744], ["Si", 0.1, 0.7, 0.2744], ["C", 0.25, 0.25, 0.2401], ["C", 0.35, 0.95, 0.2401], ["C", 0.45, 0.65, 0.2401], ["C", 0.55, 0.35, 0.2401], ["C", 0.65, 0.05, 0.2401], ["C", 0.75, 0.75, 0.2401], ["C", 0.85, 0.45, 0.2401], ["C", 0.95, 0.15, 0.2401], ["C", 0.05, 0.85, 0.2401], ["C", 0.15, 0.55, 0.2401], ["Si", 0.1, 0.2, 0.2058], ["Si", 0.2, 0.9, 0.2058], ["Si", 0.3, 0.6, 0.2058], ["Si", 0.4, 0.3, 0.2058], ["Si", 0.5, 1.0, 0.2058], ["Si", 0.6, 0.7, 0.2058], ["Si", 0.7, 0.4, 0.2058], ["Si", 0.8, 0.1, 0.2058], ["Si", 0.9, 0.8, 0.2058], ["Si", 1.0, 0.5, 0.2058], ["C", 0.15, 0.05, 0.1715], ["C", 0.45, 0.15, 0.1715], ["C", 0.35, 0.45, 0.1715], ["C", 0.65, 0.55, 0.1715], ["C", 0.55, 0.85, 0.1715], ["C", 0.85, 0.95, 0.1715], ["C", 0.75, 0.25, 0.1715], ["C", 0.05, 0.35, 0.1715], ["C", 0.95, 0.65, 0.1715], ["C", 0.25, 0.75, 0.1715], ["Si", 0.0, 0.0, 0.1372], ["Si", 0.3, 0.1, 0.1372], ["Si", 0.2, 0.4, 0.1372], ["Si", 0.5, 0.5, 0.1372], ["Si", 0.4, 0.8, 0.1372], ["Si", 0.7, 0.9, 0.1372], ["Si", 0.6, 0.2, 0.1372], ["Si", 0.9, 0.3, 0.1372], ["Si", 0.8, 0.6, 0.1372], ["Si", 0.1, 0.7, 0.1372], ["C", 0.25, 0.25, 0.1029], ["C", 0.35, 0.95, 0.1029], ["C", 0.45, 0.65, 0.1029], ["C", 0.55, 0.35, 0.1029], ["C", 0.65, 0.05, 0.1029], ["C", 0.75, 0.75, 0.1029], ["C", 0.85, 0.45, 0.1029], ["C", 0.95, 0.15, 0.1029], ["C", 0.05, 0.85, 0.1029], ["C", 0.15, 0.55, 0.1029], ["Si", 0.1013, 0.196, 0.0702], ["Si", 0.1968, 0.8955, 0.0674], ["Si", 0.2994, 0.5991, 0.0686], ["Si", 0.3998, 0.3006, 0.0701], ["Si", 0.4996, 0.002, 0.069], ["Si", 0.6025, 0.7043, 0.0678], ["Si", 0.6987, 0.4045, 0.0705], ["Si", 0.7972, 0.1024, 0.0698], ["Si", 0.899, 0.8012, 0.0656], ["Si", 0.0016, 0.5014, 0.0685], ["C", 0.1463, 0.0464, 0.0336], ["C", 0.4475, 0.1533, 0.0359], ["C", 0.3524, 0.448, 0.0357], ["C", 0.6519, 0.5519, 0.0349], ["C", 0.5513, 0.8563, 0.0327], ["C", 0.8424, 0.957, 0.0326], ["C", 0.7475, 0.2563, 0.0379], ["C", 0.0547, 0.3461, 0.038], ["C", 0.9519, 0.6499, 0.0283], ["C", 0.2467, 0.7446, 0.0317], ["Si", 0.9869, 0.0249, 0.0001], ["Si", 0.3016, 0.0947, 0.0019], ["Si", 0.2064, 0.3803, 0.0039], ["Si", 0.4988, 0.5071, 0.0021], ["Si", 0.3999, 0.8009, 0.0007], ["Si", 0.6848, 0.9396, 0.9969], ["Si", 0.5941, 0.2227, 0.0043], ["Si", 0.9022, 0.3001, 0.0069], ["Si", 0.8018, 0.5713, 0.9982], ["Si", 0.116, 0.666, 0.9927], ["O", 0.701, 0.8941, 0.6482], ["Ti", 0.891, 0.8603, 0.5997], ["O", 0.9451, 0.2162, 0.6131], ["O", 0.9015, 0.9267, 0.8215], ["O", 0.1174, 0.7309, 0.945], ["O", 0.4699, 0.7284, 0.6868], ["O", 0.5615, 0.947, 0.7172], ["O", 0.6358, 0.5444, 0.435], ["O", 0.6969, 0.872, 0.9511], ["O", 0.5829, 0.9449, 0.5153], ["O", 0.0915, 0.6572, 0.6878], ["Si", 0.0657, 0.9337, 0.8309], ["O", 0.8237, 0.2065, 0.7137], ["Ti", 0.4482, 0.0232, 0.5451], ["O", 0.4498, 0.3798, 0.786], ["O", 0.5687, 0.5742, 0.7397], ["Si", 0.5574, 0.7081, 0.8399], ["O", 0.2659, 0.9375, 0.67], ["O", 0.8251, 0.6799, 0.6876], ["O", 0.4716, 0.466, 0.5391], ["O", 0.2531, 0.2393, 0.9778], ["O", 0.9999, 0.8661, 0.5508], ["Ti", 0.9397, 0.5754, 0.6523], ["O", 0.7076, 0.3606, 0.576], ["O", 0.1669, 0.0552, 0.6016], ["O", 0.4371, 0.1445, 0.4344], ["O", 0.8248, 0.42, 0.6439], ["Si", 0.6927, 0.2312, 0.7444], ["O", 0.2841, 0.7583, 0.435], ["O", 0.4745, 0.6968, 0.4989], ["Si", 0.2776, 0.7204, 0.7987], ["O", 0.3504, 0.9493, 0.9773], ["O", 0.947, 0.1715, 0.9786], ["O", 0.6136, 0.8423, 0.8156], ["O", 0.7382, 0.6227, 0.9544], ["O", 0.7094, 0.2425, 0.4349], ["O", 0.7629, 0.7447, 0.5114], ["O", 0.1572, 0.3761, 0.4654], ["O", 0.8842, 0.7675, 0.9012], ["O", 0.7177, 0.3724, 0.7713], ["Si", 0.477, 0.5611, 0.6961], ["O", 0.1475, 0.0474, 0.433], ["O", 0.6202, 0.5671, 0.8208], ["O", 0.9587, 0.3544, 0.5303], ["O", 0.7904, 0.8477, 0.7413], ["Si", 0.7325, 0.7451, 0.9209], ["O", 0.0882, 0.9321, 0.8823], ["O", 0.2253, 0.3811, 0.5544], ["O", 0.7709, 0.9969, 0.5821], ["O", 0.5015, 0.011, 0.5997], ["Si", 0.3864, 0.3366, 0.5573], ["Ti", 0.8937, 0.3622, 0.5839], ["O", 0.5635, 0.4951, 0.6586], ["Ti", 0.1373, 0.1052, 0.7492], ["Ti", 0.9715, 0.7682, 0.7226], ["O", 0.6937, 0.1102, 0.7796], ["Si", 0.0481, 0.2846, 0.4931], ["O", 0.0497, 0.7793, 0.459], ["O", 0.1226, 0.0697, 0.8067], ["O", 0.8484, 0.9536, 0.4341], ["O", 0.4113, 0.1989, 0.5305], ["Ti", 0.1278, 0.517, 0.7332], ["O", 0.0613, 0.9309, 0.7369], ["O", 0.1429, 0.7936, 0.8175], ["Si", 0.59, 0.4732, 0.7804], ["O", 0.3206, 0.0943, 0.7393], ["O", 0.105, 0.1429, 0.5129], ["O", 0.8663, 0.6821, 0.6074], ["O", 0.8625, 0.4292, 0.9785], ["O", 0.0869, 0.1381, 0.6819], ["O", 0.34, 0.4675, 0.7065], ["O", 0.8871, 0.5815, 0.4542], ["O", 0.9868, 0.9362, 0.9585], ["O", 0.1724, 0.3067, 0.7504], ["Si", 0.1554, 0.5307, 0.564], ["O", 0.6407, 0.0904, 0.9776], ["O", 0.5612, 0.8535, 0.4333], ["O", 0.0522, 0.4983, 0.6036], ["O", 0.5554, 0.7211, 0.568], ["O", 0.9443, 0.2505, 0.4556], ["Ti", 0.1332, 0.0007, 0.5478], ["O", 0.4389, 0.3127, 0.6053], ["Ti", 0.9413, 0.6963, 0.4975], ["Ti", 0.9337, 0.2646, 0.6709], ["O", 0.3721, 0.4568, 0.436], ["O", 0.2417, 0.5763, 0.7768], ["O", 0.4497, 0.6526, 0.9777], ["O", 0.6677, 0.1722, 0.6416], ["O", 0.5449, 0.2501, 0.7204], ["Ti", 0.3814, 0.9073, 0.7145], ["O", 0.1603, 0.5118, 0.9764], ["O", 0.9934, 0.6251, 0.758], ["O", 0.3385, 0.8177, 0.7615], ["O", 0.287, 0.6355, 0.5685], ["O", 0.2949, 0.926, 0.5337], ["Ti", 0.66, 0.8015, 0.6955], ["O", 0.612, 0.7177, 0.8879], ["O", 0.0616, 0.597, 0.5274], ["O", 0.0209, 0.4157, 0.6912], ["Si", 0.1322, 0.0105, 0.6499], ["Ti", 0.3704, 0.3001, 0.7407], ["Si", 0.6058, 0.7809, 0.5206], ["O", 0.392, 0.705, 0.836], ["Si", 0.6556, 0.0259, 0.6178], ["O", 0.5478, 0.3628, 0.9779], ["Ti", 0.7474, 0.9378, 0.7901], ["Si", 0.0226, 0.8404, 0.9192], ["O", 0.9996, 0.9065, 0.6459], ["Ti", 0.6125, 0.3464, 0.6247], ["Si", 0.4362, 0.6264, 0.5448]]}, "structure_after_r2scan": {"lattice_angstrom": [[8.708, 4.354, 0.0], [-4.354, 8.708, 0.0], [0.0, 0.0, 31.734]], "sites_fractional": [["Si", 0.9994, 0.9994, 0.4098], ["Si", 0.2948, 0.098, 0.4089], ["Si", 0.2238, 0.4085, 0.4169], ["Si", 0.5036, 0.501, 0.4071], ["Si", 0.4198, 0.8051, 0.4081], ["Si", 0.7068, 0.9018, 0.4086], ["Si", 0.5795, 0.1937, 0.4077], ["Si", 0.8641, 0.2759, 0.4138], ["Si", 0.7855, 0.5829, 0.4137], ["Si", 0.1329, 0.7267, 0.4147], ["C", 0.2453, 0.2556, 0.379], ["C", 0.3528, 0.9514, 0.3756], ["C", 0.4562, 0.6523, 0.3749], ["C", 0.5447, 0.3478, 0.3746], ["C", 0.6476, 0.0479, 0.3753], ["C", 0.7578, 0.7434, 0.3789], ["C", 0.8474, 0.4395, 0.38], ["C", 0.9436, 0.1481, 0.377], ["C", 0.056, 0.8515, 0.3767], ["C", 0.1504, 0.5552, 0.3836], ["Si", 0.0959, 0.2028, 0.3441], ["Si", 0.2024, 0.9011, 0.3421], ["Si", 0.3005, 0.6017, 0.3437], ["Si", 0.395, 0.3002, 0.3423], ["Si", 0.5, 0.9998, 0.3416], ["Si", 0.6056, 0.7, 0.3423], ["Si", 0.6987, 0.397, 0.3426], ["Si", 0.7979, 0.099, 0.342], ["Si", 0.9047, 0.7973, 0.3437], ["Si", 0.0002, 0.4989, 0.3463], ["C", 0.15, 0.05, 0.3087], ["C", 0.45, 0.15, 0.3087], ["C", 0.35, 0.45, 0.3087], ["C", 0.65, 0.55, 0.3087], ["C", 0.55, 0.85, 0.3087], ["C", 0.85, 0.95, 0.3087], ["C", 0.75, 0.25, 0.3087], ["C", 0.05, 0.35, 0.3087], ["C", 0.95, 0.65, 0.3087], ["C", 0.25, 0.75, 0.3087], ["Si", 0.0, 0.0, 0.2744], ["Si", 0.3, 0.1, 0.2744], ["Si", 0.2, 0.4, 0.2744], ["Si", 0.5, 0.5, 0.2744], ["Si", 0.4, 0.8, 0.2744], ["Si", 0.7, 0.9, 0.2744], ["Si", 0.6, 0.2, 0.2744], ["Si", 0.9, 0.3, 0.2744], ["Si", 0.8, 0.6, 0.2744], ["Si", 0.1, 0.7, 0.2744], ["C", 0.25, 0.25, 0.2401], ["C", 0.35, 0.95, 0.2401], ["C", 0.45, 0.65, 0.2401], ["C", 0.55, 0.35, 0.2401], ["C", 0.65, 0.05, 0.2401], ["C", 0.75, 0.75, 0.2401], ["C", 0.85, 0.45, 0.2401], ["C", 0.95, 0.15, 0.2401], ["C", 0.05, 0.85, 0.2401], ["C", 0.15, 0.55, 0.2401], ["Si", 0.1, 0.2, 0.2058], ["Si", 0.2, 0.9, 0.2058], ["Si", 0.3, 0.6, 0.2058], ["Si", 0.4, 0.3, 0.2058], ["Si", 0.5, 1.0, 0.2058], ["Si", 0.6, 0.7, 0.2058], ["Si", 0.7, 0.4, 0.2058], ["Si", 0.8, 0.1, 0.2058], ["Si", 0.9, 0.8, 0.2058], ["Si", 1.0, 0.5, 0.2058], ["C", 0.15, 0.05, 0.1715], ["C", 0.45, 0.15, 0.1715], ["C", 0.35, 0.45, 0.1715], ["C", 0.65, 0.55, 0.1715], ["C", 0.55, 0.85, 0.1715], ["C", 0.85, 0.95, 0.1715], ["C", 0.75, 0.25, 0.1715], ["C", 0.05, 0.35, 0.1715], ["C", 0.95, 0.65, 0.1715], ["C", 0.25, 0.75, 0.1715], ["Si", 0.0, 0.0, 0.1372], ["Si", 0.3, 0.1, 0.1372], ["Si", 0.2, 0.4, 0.1372], ["Si", 0.5, 0.5, 0.1372], ["Si", 0.4, 0.8, 0.1372], ["Si", 0.7, 0.9, 0.1372], ["Si", 0.6, 0.2, 0.1372], ["Si", 0.9, 0.3, 0.1372], ["Si", 0.8, 0.6, 0.1372], ["Si", 0.1, 0.7, 0.1372], ["C", 0.25, 0.25, 0.1029], ["C", 0.35, 0.95, 0.1029], ["C", 0.45, 0.65, 0.1029], ["C", 0.55, 0.35, 0.1029], ["C", 0.65, 0.05, 0.1029], ["C", 0.75, 0.75, 0.1029], ["C", 0.85, 0.45, 0.1029], ["C", 0.95, 0.15, 0.1029], ["C", 0.05, 0.85, 0.1029], ["C", 0.15, 0.55, 0.1029], ["Si", 0.1011, 0.196, 0.07], ["Si", 0.197, 0.8957, 0.0673], ["Si", 0.2995, 0.5988, 0.0685], ["Si", 0.3996, 0.3006, 0.07], ["Si", 0.4996, 0.0022, 0.0689], ["Si", 0.6025, 0.7042, 0.0677], ["Si", 0.6988, 0.4043, 0.0703], ["Si", 0.7975, 0.1022, 0.0696], ["Si", 0.8994, 0.801, 0.0656], ["Si", 0.0018, 0.5006, 0.0684], ["C", 0.1462, 0.0465, 0.0335], ["C", 0.4469, 0.1532, 0.0359], ["C", 0.3521, 0.4478, 0.0356], ["C", 0.6521, 0.5522, 0.0345], ["C", 0.5516, 0.8563, 0.0326], ["C", 0.844, 0.9566, 0.0322], ["C", 0.7468, 0.2557, 0.0379], ["C", 0.0542, 0.3455, 0.0378], ["C", 0.9526, 0.6494, 0.0285], ["C", 0.2471, 0.7446, 0.0317], ["Si", 0.9885, 0.025, 0.9998], ["Si", 0.3012, 0.0947, 0.002], ["Si", 0.2061, 0.3796, 0.0038], ["Si", 0.4985, 0.5066, 0.0021], ["Si", 0.4, 0.8009, 0.0007], ["Si", 0.6857, 0.9407, 0.9975], ["Si", 0.5933, 0.2225, 0.0043], ["Si", 0.9012, 0.2994, 0.0069], ["Si", 0.8033, 0.5715, 0.9984], ["Si", 0.1164, 0.6646, 0.9935], ["O", 0.7251, 0.8965, 0.649], ["Ti", 0.9228, 0.8615, 0.5968], ["O", 0.9752, 0.2231, 0.6136], ["O", 0.9166, 0.9204, 0.8212], ["O", 0.1181, 0.7283, 0.9453], ["O", 0.496, 0.722, 0.6901], ["O", 0.5825, 0.9475, 0.7163], ["O", 0.6369, 0.5441, 0.4343], ["O", 0.7044, 0.8758, 0.9515], ["O", 0.618, 0.9572, 0.5148], ["O", 0.1147, 0.6589, 0.692], ["Si", 0.0805, 0.9266, 0.8307], ["O", 0.8542, 0.2226, 0.7178], ["Ti", 0.4855, 0.042, 0.5445], ["O", 0.4624, 0.3647, 0.7881], ["O", 0.5848, 0.5645, 0.7452], ["Si", 0.5639, 0.7042, 0.8421], ["O", 0.2926, 0.9346, 0.6691], ["O", 0.8537, 0.6829, 0.6882], ["O", 0.5062, 0.4848, 0.5456], ["O", 0.253, 0.2389, 0.9777], ["O", 0.0411, 0.8748, 0.552], ["Ti", 0.9709, 0.5797, 0.652], ["O", 0.7347, 0.3626, 0.5787], ["O", 0.2037, 0.0706, 0.6022], ["O", 0.439, 0.1451, 0.4337], ["O", 0.8545, 0.4264, 0.6453], ["Si", 0.718, 0.2316, 0.7472], ["O", 0.286, 0.7586, 0.4347], ["O", 0.5062, 0.7072, 0.5019], ["Si", 0.294, 0.721, 0.7984], ["O", 0.3495, 0.9492, 0.9773], ["O", 0.9449, 0.1709, 0.9786], ["O", 0.6246, 0.8282, 0.8138], ["O", 0.749, 0.6253, 0.9537], ["O", 0.7119, 0.2416, 0.4343], ["O", 0.7932, 0.753, 0.5181], ["O", 0.1573, 0.3792, 0.4633], ["O", 0.8889, 0.7756, 0.8998], ["O", 0.7325, 0.3659, 0.7778], ["Si", 0.5037, 0.5546, 0.7002], ["O", 0.149, 0.0483, 0.4323], ["O", 0.6204, 0.5557, 0.8268], ["O", 0.9794, 0.3596, 0.5308], ["O", 0.8077, 0.8397, 0.7429], ["Si", 0.7407, 0.7501, 0.9217], ["O", 0.1061, 0.9215, 0.8813], ["O", 0.2596, 0.3914, 0.5557], ["O", 0.8033, 0.0031, 0.5834], ["O", 0.5357, 0.0278, 0.5995], ["Si", 0.4214, 0.351, 0.5604], ["Ti", 0.9213, 0.3694, 0.5849], ["O", 0.5999, 0.4958, 0.6636], ["Ti", 0.1531, 0.0957, 0.7489], ["Ti", 0.9911, 0.7512, 0.7277], ["O", 0.7147, 0.1019, 0.7791], ["Si", 0.0562, 0.2854, 0.4918], ["O", 0.0512, 0.7748, 0.4579], ["O", 0.1401, 0.0612, 0.8062], ["O", 0.85, 0.9528, 0.4331], ["O", 0.4533, 0.2196, 0.5312], ["Ti", 0.149, 0.5, 0.7359], ["O", 0.0792, 0.9236, 0.7361], ["O", 0.1501, 0.7864, 0.8133], ["Si", 0.6007, 0.4624, 0.7858], ["O", 0.3388, 0.0893, 0.7387], ["O", 0.1255, 0.1505, 0.5126], ["O", 0.8952, 0.6827, 0.6078], ["O", 0.8606, 0.4282, 0.9787], ["O", 0.1095, 0.1331, 0.6823], ["O", 0.3679, 0.4559, 0.707], ["O", 0.885, 0.5774, 0.4551], ["O", 0.9977, 0.9427, 0.9567], ["O", 0.1909, 0.3023, 0.7507], ["Si", 0.1844, 0.5389, 0.5636], ["O", 0.6384, 0.0899, 0.9776], ["O", 0.5623, 0.8548, 0.4325], ["O", 0.0817, 0.5055, 0.6033], ["O", 0.5785, 0.7438, 0.5715], ["O", 0.9431, 0.2478, 0.4574], ["Ti", 0.1673, 0.0137, 0.5484], ["O", 0.4704, 0.3201, 0.6086], ["Ti", 0.9562, 0.684, 0.4966], ["Ti", 0.9612, 0.2667, 0.6714], ["O", 0.3731, 0.4581, 0.435], ["O", 0.2678, 0.578, 0.7744], ["O", 0.4504, 0.6526, 0.9777], ["O", 0.707, 0.1748, 0.6446], ["O", 0.5716, 0.2489, 0.7219], ["Ti", 0.4028, 0.9051, 0.7149], ["O", 0.1605, 0.5112, 0.9764], ["O", 0.0062, 0.5942, 0.7595], ["O", 0.3613, 0.8214, 0.7632], ["O", 0.3103, 0.6503, 0.5694], ["O", 0.3312, 0.9467, 0.5329], ["Ti", 0.6839, 0.8027, 0.6957], ["O", 0.6174, 0.7259, 0.8892], ["O", 0.0898, 0.5983, 0.5262], ["O", 0.0618, 0.4139, 0.6865], ["Si", 0.1614, 0.0128, 0.6487], ["Ti", 0.3931, 0.2903, 0.7409], ["Si", 0.6346, 0.7942, 0.5237], ["O", 0.398, 0.7061, 0.8381], ["Si", 0.6883, 0.0311, 0.6192], ["O", 0.5472, 0.3624, 0.9779], ["Ti", 0.7607, 0.9288, 0.7914], ["Si", 0.0301, 0.84, 0.9192], ["O", 0.0312, 0.9096, 0.6415], ["Ti", 0.6446, 0.349, 0.6283], ["Si", 0.4635, 0.6438, 0.5484]]}, "definitions": "The barrier for holes is the channel's valence edge less the insulator's, and that for electrons is the insulator's conduction edge less the channel's. By our own rule, the glass's valence edge passes over one filled level for every 20 anions, which in oxides usually puts it 0.2 to 0.7 eV under the highest, and with nitrogen can put it further. Its conduction edge passes over up to as many empty levels that are spread over fewer than ten atoms.", "run_times": ["r²SCAN and HSE06 on the channel's crystal in our DFT code (8 atoms): 9 s on 16 vCPUs (AMD EPYC).", "melt, quench and vibrations of the glass with PET-MAD, 6 runs (108 atoms): 1,523 to 1,794 s each on 4 vCPUs (AMD EPYC).", "r²SCAN relaxation of the glass in our DFT code, 6 runs (108 atoms): 120 to 545 s each on 16 vCPUs (AMD EPYC, Intel Xeon).", "levels of the glass in our DFT code, once with HSE06 and twice with dielectric-dependent PBE0, 6 runs (108 atoms): 301 to 599 s each on 16 vCPUs (AMD EPYC, Intel Xeon).", "melt and quench of the insulator on the channel with PET-MAD, 10 runs (240 atoms): 1,081 to 1,509 s each on 16 vCPUs (AMD EPYC).", "r²SCAN relaxation of the stack in our DFT code, 10 runs (240 atoms): 93 to 221 s each on 16 vCPUs (AMD EPYC, Intel Xeon)."]}